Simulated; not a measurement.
{"formula": "V6O11", "space_group": "P-1", "property": "magnetic ground state among collinear orders", "method": {"name": "r²SCAN+U (U = 1 eV on V)", "program": "dft", "known_error": "On oxides and halides with a U in our tests, it told rightly whether a magnet has a net moment or is an antiferromagnet in 158 of 184, missed measured ordered moments by 0.3 μB on average, and gave an order to 10 of 11 that really have none."}, "notes": ["The moments are spins alone, and a site's is that within a sphere whose radius is about 0.4 of its atom's shortest bond.", "A label such as V1 counts that element's sites, in the structure's order.", "In our tests on oxides, the gap in r²SCAN with a U missed measured ones by 0.5 eV on average, and was about as often too wide as too narrow."], "caution": "Some of these results are doubtful; see the notes after them.", "structure": {"cell": {"a": 5.477, "b": 6.959, "c": 9.631, "alpha": 89.2, "beta": 80.3, "gamma": 72.09}, "sites": [["V", "2i", 0.1773, 0.2991, 0.0697], ["V", "2i", 0.1919, 0.7963, 0.0646], ["V", "2i", 0.241, 0.3537, 0.4125], ["V", "2i", 0.2378, 0.8563, 0.4219], ["V", "2i", 0.2902, 0.9393, 0.7633], ["V", "2i", 0.2996, 0.4245, 0.7482], ["O", "2i", 0.009, 0.5945, 0.1093], ["O", "2i", 0.0617, 0.9167, 0.2453], ["O", "2i", 0.0943, 0.1408, 0.471], ["O", "2i", 0.1247, 0.4819, 0.6095], ["O", "2i", 0.1839, 0.6995, 0.8567], ["O", "2i", 0.2049, 0.0472, 0.9715], ["O", "2i", 0.3369, 0.2385, 0.2101], ["O", "2i", 0.366, 0.5771, 0.3457], ["O", "2i", 0.4053, 0.8041, 0.5721], ["O", "2i", 0.4426, 0.1433, 0.705], ["O", "2i", 0.4812, 0.3209, 0.935]], "relaxed_in": "r²SCAN+U (U = 1 eV on V)", "starting_structure": "a calculated one from the Materials Project"}, "values": {"magnetic_order": "ferromagnetic", "kind_of_order_is_decided_in_this_method": true, "net_moment_μB_per_formula_unit": 8.0, "magnetisation_T": 0.54, "site_moments_μB": {"V1": 0.88, "V2": 0.82, "V3": 1.4, "V4": 0.94, "V5": 1.39, "V6": 0.92, "O2": -0.04, "O3": -0.05, "O4": -0.09, "O7": -0.11, "O8": -0.05, "O9": -0.08, "O10": -0.06, "O11": -0.09}, "list_of_orders": [{"order": "parallel spins", "energy_meV_per_magnetic_atom": 0}, {"order": "spins opposed in all of the V1–V2 pairs at 2.82 Å, none of the V4–V4 pairs at 2.93 Å, none of the V2–V5 pairs at 2.95 Å, none of the V1–V6 pairs at 3.01 Å, none of the V3–V6 pairs at 3.49 Å, none of the V1–V5 pairs at 3.52 Å and none of the V3–V4 pairs at 3.53 Å", "energy_meV_per_magnetic_atom": 6.2}, {"order": "spins opposed in none of the V1–V2 pairs at 2.82 Å, none of the V4–V4 pairs at 2.93 Å, none of the V2–V5 pairs at 2.95 Å, all of the V1–V6 pairs at 3.01 Å, all of the V3–V6 pairs at 3.49 Å, none of the V1–V5 pairs at 3.52 Å and none of the V3–V4 pairs at 3.53 Å", "energy_meV_per_magnetic_atom": 9.1}]}, "ground_state": {"method": "r²SCAN+U", "program": "dft", "energy_above_hull_meV_per_atom": 0}, "notes_on_the_results": {"notes": ["By their coarse meshes of k-points, the list's energies can be several meV off.", "Learned potentials relaxed some other structures of this formula and put them higher, and DFT didn't calculate them, so one may still be lower.", "This is the lowest state found from 48 collinear starts. The list's distances and energies, per V, are from rougher runs with fewer k-points, on the structure relaxed from parallel spins. With the two compared states relaxed and with the full k-points, the best other state lies 5.1 meV per V higher. The list leaves out further states, from +13.9 up.", "The electrons with a U may settle in several states, and this is the lowest that a search found in this cell."]}}